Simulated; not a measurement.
{"formula": "Cu2ZnSiTe3S", "space_group": "Cm", "property": "second-order optical susceptibility", "method": {"name": "r²SCAN perturbation theory to third order, for the electrons at low frequency with the ions held", "program": "The DFT code, with our own scripts for the figures over directions", "known_error": "In our tests on CdTe, ZnGeP₂, GaAs and ZnO, whose gaps in r²SCAN are under 1.5 eV, the largest entries were 1.2, 1.2, 1.35 and 3.2 times those measured with infrared light (ZnO's by Zu et al., arXiv:2304.14532), and a smaller entry was far rougher."}, "notes": ["The response has local fields but no excitons, and keeps r²SCAN's own gap, which is about 0.6 eV on its k-mesh, though a mesh can miss the band edges.", "d is half of χ⁽²⁾, in Voigt's notation with x along a, y along b and z normal to both. Symmetry, and Kleinman's at low frequency, gives the entries that aren't listed, and all change sign in the inverted crystal.", "A powder's d is Kurtz and Perry's root mean square over orientations, which ignores phase matching. The largest d is a size, without its sign.", "Copper's filled 3d levels lie too high in r²SCAN, which often makes the gap far too narrow, so the electrons' response may be several times too large.", "The values leave out spin–orbit coupling.", "The remaining notes are on the crystal's structure and ground state.", "r²SCAN puts Cu's and Ag's filled d levels too high, so such a compound's gap is typically 0.6 to 1.1 eV too narrow, and can close."], "values": {"powder_d_pm_per_V": 101, "largest_d_with_pump_and_harmonic_polarised_alike_pm_per_V": 175, "light_polarised_for_that_d": "at θ = 52° from z and φ = 95° from x", "d_pm_per_V": {"d32": 141, "d31": -60.3, "d33": 50.4, "d13": -29.6, "d11": -10.9, "d12": -9.15}, "refractive_indices_for_light_polarised": {"at θ = 87° from z and φ = 180° from x": 3.049, "along b": 3.174, "at θ = 3° from z and φ = 0° from x": 3.235}, "miller_ratio_pm_per_V": 0.142}, "structure": {"cell": {"a": 8.15, "b": 8.236, "c": 7.008, "beta": 124.71}, "sites": [["Cu", "4b", 0, 0.2234, 0], ["Zn", "2a", 0.4683, 0, 0.4627], ["Si", "2a", 0.0046, 0, 0.4626], ["Te", "2a", 0.6222, 0, 0.2084], ["Te", "4b", 0.12, 0.2422, 0.7334], ["S", "2a", 0.1074, 0, 0.2331]], "relaxed_in": "r²SCAN", "starting_structure": "a calculated one from the Open Quantum Materials Database"}, "ground_state": {"method": "r²SCAN", "program": "dft", "energy_above_hull_meV_per_atom": 48, "magnetic_order": "none"}, "notes_on_the_results": {"notes": ["Miller's ratio is the powder's d over the cube of the mean linear susceptibility. The run bounds its own numerical error at 0.31 pm/V in an entry of d."]}, "run_times": {"this_property": ["r²SCAN DFPT Raman tensors and χ⁽²⁾ with their ground state (8 atoms, 4×4×4 k-mesh, 294-point k-mesh for the density and further k-points of its own for the field's response): 14 min on 16 vCPUs (AMD EPYC)."]}}